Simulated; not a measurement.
{"formula": "Al2BiSb", "space_group": "I-42d", "property": "point defect", "of": {"defect": "Bi vacancy"}, "method": {"name": "HSE06 supercell at one k-point, with the atoms held where r²SCAN+rVV10 left them after a search in PBEsol, and corrected for its size", "program": "VASP 6.6.1, with our DFT code for the band gap and the permittivities, and pydefect 0.10.1 for the correction", "known_error": "Seven anion vacancies' levels were 0.5 eV from measured ones on average."}, "notes": ["Charges from +3 to −3 were calculated, in a supercell of 48 atoms whose images lie 11.7 Å apart. There, at one mean-value k-point, away from Γ, VASP relaxed 20 defect structures with PBEsol, and then, with r²SCAN+rVV10, the best at each charge that the defect held. A relaxation stops, often at its first step in the second functional, once it is predicted to gain under 4 meV more in the first or 8 meV in the second, and that gain is counted. One that runs out of steps may have up to 50 meV left. The size correction (after Kumagai and Oba) uses a static permittivity of 13.4.", "The remaining notes are on the crystal's structure and ground state.", "The ground state's two gaps alone don't show whether spin–orbit coupling has inverted the bands.", "Without spin–orbit coupling, the gap in r²SCAN+rVV10 of a compound of Pb, Bi or Po can be far wider than the real one, as it is in PbTe and Bi₂Te₃.", "With spin–orbit coupling a gap in r²SCAN+rVV10 is usually too narrow, unless the bands are inverted, so it needn't be nearer the real one than the gap without."], "caution": "Some of these results are doubtful; see the notes after them.", "structure": {"cell": {"a": 6.247, "c": 12.489}, "sites": [["Al", "8d", 0.2591, 0.25, 0.125], ["Bi", "4a", 0, 0, 0], ["Sb", "4b", 0, 0, 0.5]], "relaxed_in": "r²SCAN+rVV10", "starting_structure": "a calculated one from the Alexandria database"}, "values": {"host_band_gap_eV": 1.26, "stable_charges": [3, 1, -1, -2, -3], "transition_levels": [{"charges": "+3/+1", "above_valence_band_eV": 0.04, "below_conduction_band_eV": 1.23}, {"charges": "+1/-1", "above_valence_band_eV": 0.61, "below_conduction_band_eV": 0.65}, {"charges": "-1/-2", "above_valence_band_eV": 0.7, "below_conduction_band_eV": 0.56}, {"charges": "-2/-3", "above_valence_band_eV": 0.79, "below_conduction_band_eV": 0.47}]}, "ground_state": {"method": "r²SCAN+rVV10", "program": "our DFT code", "energy_above_hull_meV_per_atom": 14, "magnetic_order": "none"}, "notes_on_the_results": {"notes": ["VASP then ran HSE06 on seven of the defect's structures and on the perfect cell, with the atoms held. Those are the states that were stable in r²SCAN or might become so, and the hybrid hasn't tested any other charge. The valence-band top is the perfect cell's highest level, moved by r²SCAN's step from its k-point to the true top, and the gap of 1.3 eV is HSE06's by our DFT code. These values leave out spin–orbit coupling, which narrows the ground state's gap by 0.39 eV.", "As the Fermi level rises through the gap, the defect's charge goes from +3 to +1, then −1, then −2, then −3. (+3/+1) lies 0.04 eV above the valence-band top and 1.23 eV below the conduction-band bottom. It takes more than one electron at once (negative U), and there the charge +2 lies 0.17 eV higher. (+1/−1) lies 0.61 eV above the valence-band top and 0.65 eV below the conduction-band bottom. It takes more than one electron at once (negative U), and there the charge 0 lies 0.20 eV higher. (−1/−2) lies 0.70 eV above the valence-band top and 0.56 eV below the conduction-band bottom. (−2/−3) lies 0.79 eV above the valence-band top and 0.47 eV below the conduction-band bottom.", "Counting from the valence-band top, the study from r²SCAN+rVV10's energies, in the same gap, has (+1/−1) at 0.47 eV; (−1/−3) at 0.74 eV.", "At a charge of +3, its 4 nearest Al (at first 2.74 Å away) move about 0.55 Å outwards. At a charge of +1, its 4 nearest Al (at first 2.74 Å away) move by up to 0.5 Å outwards and 0.7 Å inwards. At a charge of −1, its 4 nearest Al (at first 2.74 Å away) move about 0.6 Å inwards. At a charge of −2, with one unpaired electron, one Al atom nearby moves 2.9 Å, into the empty site, and then has 3 Al at 2.56 to 2.61 Å. At a charge of −3, one Al atom nearby moves 2.9 Å, into the empty site, and then has 3 Al at 2.55 Å.", "At a charge of −2 a carrier has a wide orbital, which in so small a cell gains up to 0.09 eV too much by exchange with itself, so it may be bound that much less.", "That near the valence-band top, and at so high a charge, (+3/+1) may not lie in the gap at all, given the error of the correction for the cell's size.", "At a charge of −2 and −3 it has in effect become Al on Bi's site beside a vacancy of Al. No barrier to that change was calculated, so a plain vacancy may persist, with other levels. Only the nearest neighbours are listed, so longer bonds may be left out.", "The charge −2 is stable by only 0.05 eV, which is within this method's error, so it may not be stable at all."]}, "run_times": {"this_property": ["Our DFT code, r²SCAN single point, 2 runs (8 atoms): 5 s (36 k-points) and 8 s (147 k-points) on 4 vCPUs (AMD EPYC).", "Our DFT code, r²SCAN single point with band energies, 2 runs (8 atoms, 36 k-points): 6 s (bands at 14 k-points) and 10 s (bands at 49 k-points) on 4 vCPUs (AMD EPYC).", "Our DFT code, HSE06 single point with band energies (8 atoms, 75 k-points, bands at 3 k-points): 60 s on 16 vCPUs (AMD EPYC).", "Our DFT code, r²SCAN single point with band energies (8 atoms, 75 k-points, bands at 4 k-points): 6 s on 4 vCPUs (AMD EPYC).", "Our DFT code, r²SCAN DFPT Γ-point phonons, permittivity and Born charges with their ground state (8 atoms, 5×5×5 k-mesh, 9×9×9 k-mesh for the density and further k-points of its own for the field's response): 75 s on 16 vCPUs (AMD EPYC).", "pydefect, finite-size charge corrections, 29 runs: 2 to 3 s each on 4 vCPUs, summing to 71 s.", "Its runs, timed or not, include those on the perfect crystal, and the semilocal search for the defect's structures."]}}